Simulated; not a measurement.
{"material": "amorphous Nd₀.₆Hf₀.₄O₁.₇ on GaN", "family": "amorphous insulators on GaN and silicon carbide", "design": {"channel": "GaN", "host": "Nd", "guest": "Hf", "share": 0.4, "nitrogen": 0}, "what": "one periodic stack of amorphous Nd₀.₆Hf₀.₄O₁.₇ and GaN(0001), with two interfaces", "formula": "Ga120Hf15Nd22H18N120O72", "method": "Quenched from the melt with the learned potential PET-MAD, and partly relaxed in r²SCAN (our DFT code) with the channel's inner planes held. The barriers use this stack's line-up, HSE06 edges for the channel, and dielectric-dependent PBE0 edges for the vibrating glass. The channel is two mirrored halves, whose backs are capped with hydrogen and face each other across a gap.", "check_against_measurements": {"summary": "Barriers for holes were compared with 18 photoemission values from three groups, mostly of simple oxides on GaN. A change of insulator within one group's values was 0.63 eV off, against 1.03 eV for predicting no change, but among the metal oxides alone it was hardly better than predicting no change. Barriers for electrons failed the same check (1.6 eV off, no better than no change), and oxynitrides, the interface's own dipole and the other properties are unchecked.", "properties": {"barrier for holes": {"bar": "missed, with an error in a change of 0.63 eV, where 0.5 was allowed and predicting no change gives 1.03", "least_change_taken_as_resolved": "0.65 eV"}}, "failed": {"barrier for electrons": "an error in a change of 1.63 eV, against a bar of 0.50 and 1.60 for predicting no change"}}, "known_limit": "Against 12 measured cases on GaN and SiC, ten of this method's conduction edges were within about 0.8 eV, as often high as low. MgO's was about 3 eV too low, and that of an oxide of Al and Ti 1.5 eV too high. So a change in the barrier for electrons between insulators was no better than predicting none. Where our DFT code holds a lanthanide's 4f shell in the core, it uses pslibrary's PAW files with an added f projector. That projector was set by agreement with VASP, so a repeat in VASP isn't wholly independent.", "caveats": ["The learned potential treated Nd as La. DFT has Nd with its 4f shell in the core, so the edges leave out any 4f levels.", "By our own rule, a cell is partly crystallised if its cations' strongest Bragg peak is over half a perfect crystal's. Glassy ones have 0.15 to 0.4 of it, and some lie between.", "The hybrid's gaps of these glasses can miss those of real films by about 2 eV either way. Silica's is 9.9 eV against a measured 8.9 (Afanas'ev and Stesmans, 2000), and MgO's barriers on GaN are 2.3 eV for holes and 0.1 for electrons, against a measured 1.2 and 2.8 (Supardan and colleagues, 2019)."], "quench_ps": 13.8, "partly_crystallised": false, "strongest_bragg_peak_of_the_cations": 0.31, "barriers_ev": {"electrons": 1.982, "holes": 0.578}, "r2scan_gap_at_one_k_point_ev": 2.332, "largest_force_left_ev_angstrom": 0.423, "structure_from_learned_potential": {"lattice_angstrom": [[9.567, 5.524, 0.0], [-9.567, 5.524, 0.0], [0.0, 0.0, 46.309]], "sites_fractional": [["Ga", 0.9934, 0.5017, 0.6049], ["Ga", 0.169, 0.8272, 0.607], ["Ga", 0.0018, 0.007, 0.6072], ["Ga", 0.1704, 0.3381, 0.6064], ["Ga", 0.3318, 0.6657, 0.6053], ["Ga", 0.3299, 0.1658, 0.6049], ["Ga", 0.503, 0.5027, 0.6059], ["Ga", 0.6618, 0.8366, 0.6044], ["Ga", 0.5003, 0.0029, 0.6069], ["Ga", 0.6655, 0.3365, 0.6053], ["Ga", 0.833, 0.6789, 0.6069], ["Ga", 0.8322, 0.1681, 0.5973], ["N", 0.1636, 0.6625, 0.5911], ["N", 0.3317, 0.9982, 0.5925], ["N", 0.1654, 0.1695, 0.5921], ["N", 0.3352, 0.5012, 0.5918], ["N", 0.4955, 0.8361, 0.5917], ["N", 0.4976, 0.3323, 0.5917], ["N", 0.6666, 0.6725, 0.5915], ["N", 0.8349, 0.0018, 0.5912], ["N", 0.6658, 0.1691, 0.5912], ["N", 0.829, 0.5075, 0.5925], ["N", 0.0055, 0.8404, 0.5937], ["N", 0.0004, 0.3363, 0.592], ["Ga", 0.1669, 0.6668, 0.5495], ["Ga", 0.3327, 0.9992, 0.5502], ["Ga", 0.1664, 0.1669, 0.5499], ["Ga", 0.3341, 0.5004, 0.5499], ["Ga", 0.4989, 0.8336, 0.5497], ["Ga", 0.4993, 0.3333, 0.5497], ["Ga", 0.6667, 0.6667, 0.5497], ["Ga", 0.834, 0.9982, 0.5486], ["Ga", 0.6642, 0.1666, 0.5486], ["Ga", 0.8326, 0.5015, 0.55], ["Ga", 0.0012, 0.8342, 0.5506], ["Ga", 0.0026, 0.3359, 0.5489], ["N", 0.0, 0.5, 0.536], ["N", 0.1667, 0.8333, 0.536], ["N", 0.0, 0.0, 0.536], ["N", 0.1667, 0.3333, 0.536], ["N", 0.3333, 0.6667, 0.536], ["N", 0.3333, 0.1667, 0.536], ["N", 0.5, 0.5, 0.536], ["N", 0.6667, 0.8333, 0.536], ["N", 0.5, 0.0, 0.536], ["N", 0.6667, 0.3333, 0.536], ["N", 0.8333, 0.6667, 0.536], ["N", 0.8333, 0.1667, 0.536], ["Ga", 0.0, 0.5, 0.4937], ["Ga", 0.1667, 0.8333, 0.4937], ["Ga", 0.0, 0.0, 0.4937], ["Ga", 0.1667, 0.3333, 0.4937], ["Ga", 0.3333, 0.6667, 0.4937], ["Ga", 0.3333, 0.1667, 0.4937], ["Ga", 0.5, 0.5, 0.4937], ["Ga", 0.6667, 0.8333, 0.4937], ["Ga", 0.5, 0.0, 0.4937], ["Ga", 0.6667, 0.3333, 0.4937], ["Ga", 0.8333, 0.6667, 0.4937], ["Ga", 0.8333, 0.1667, 0.4937], ["N", 0.1667, 0.6667, 0.4799], ["N", 0.3333, 1.0, 0.4799], ["N", 0.1667, 0.1667, 0.4799], ["N", 0.3333, 0.5, 0.4799], ["N", 0.5, 0.8333, 0.4799], ["N", 0.5, 0.3333, 0.4799], ["N", 0.6667, 0.6667, 0.4799], ["N", 0.8333, 1.0, 0.4799], ["N", 0.6667, 0.1667, 0.4799], ["N", 0.8333, 0.5, 0.4799], ["N", 0.0, 0.8333, 0.4799], ["N", 1.0, 0.3333, 0.4799], ["Ga", 0.1667, 0.6667, 0.4376], ["Ga", 0.3333, 1.0, 0.4376], ["Ga", 0.1667, 0.1667, 0.4376], ["Ga", 0.3333, 0.5, 0.4376], ["Ga", 0.5, 0.8333, 0.4376], ["Ga", 0.5, 0.3333, 0.4376], ["Ga", 0.6667, 0.6667, 0.4376], ["Ga", 0.8333, 1.0, 0.4376], ["Ga", 0.6667, 0.1667, 0.4376], ["Ga", 0.8333, 0.5, 0.4376], ["Ga", 0.0, 0.8333, 0.4376], ["Ga", 1.0, 0.3333, 0.4376], ["N", 0.0, 0.5, 0.4238], ["N", 0.1667, 0.8333, 0.4238], ["N", 0.0, 0.0, 0.4238], ["N", 0.1667, 0.3333, 0.4238], ["N", 0.3333, 0.6667, 0.4238], ["N", 0.3333, 0.1667, 0.4238], ["N", 0.5, 0.5, 0.4238], ["N", 0.6667, 0.8333, 0.4238], ["N", 0.5, 0.0, 0.4238], ["N", 0.6667, 0.3333, 0.4238], ["N", 0.8333, 0.6667, 0.4238], ["N", 0.8333, 0.1667, 0.4238], ["Ga", 0.0, 0.5, 0.3815], ["Ga", 0.1667, 0.8333, 0.3815], ["Ga", 0.0, 0.0, 0.3815], ["Ga", 0.1667, 0.3333, 0.3815], ["Ga", 0.3333, 0.6667, 0.3815], ["Ga", 0.3333, 0.1667, 0.3815], ["Ga", 0.5, 0.5, 0.3815], ["Ga", 0.6667, 0.8333, 0.3815], ["Ga", 0.5, 0.0, 0.3815], ["Ga", 0.6667, 0.3333, 0.3815], ["Ga", 0.8333, 0.6667, 0.3815], ["Ga", 0.8333, 0.1667, 0.3815], ["N", 0.1667, 0.6667, 0.3677], ["N", 0.3333, 1.0, 0.3677], ["N", 0.1667, 0.1667, 0.3677], ["N", 0.3333, 0.5, 0.3677], ["N", 0.5, 0.8333, 0.3677], ["N", 0.5, 0.3333, 0.3677], ["N", 0.6667, 0.6667, 0.3677], ["N", 0.8333, 1.0, 0.3677], ["N", 0.6667, 0.1667, 0.3677], ["N", 0.8333, 0.5, 0.3677], ["N", 0.0, 0.8333, 0.3677], ["N", 1.0, 0.3333, 0.3677], ["H", 0.3333, 1.0, 0.3457], ["H", 0.1667, 0.1667, 0.3457], ["H", 0.3333, 0.5, 0.3457], ["H", 0.5, 0.8333, 0.3457], ["H", 0.6667, 0.6667, 0.3457], ["H", 0.6667, 0.1667, 0.3457], ["H", 0.8333, 0.5, 0.3457], ["H", 0.0, 0.8333, 0.3457], ["H", 1.0, 0.3333, 0.3457], ["Ga", 0.0019, 0.4983, 0.0004], ["Ga", 0.1724, 0.8287, 0.9987], ["Ga", 0.001, 0.9941, 0.0006], ["Ga", 0.1629, 0.3243, 0.9999], ["Ga", 0.3349, 0.6564, 0.9994], ["Ga", 0.337, 0.1668, 0.9981], ["Ga", 0.5069, 0.4982, 0.0004], ["Ga", 0.6668, 0.8289, 0.0105], ["Ga", 0.4999, 0.9948, 0.0001], ["Ga", 0.6706, 0.3354, 0.9987], ["Ga", 0.8432, 0.6664, 0.9982], ["Ga", 0.8291, 0.1573, 0.0007], ["N", 0.1717, 0.663, 0.0136], ["N", 0.3344, 0.9981, 0.0129], ["N", 0.1674, 0.161, 0.0135], ["N", 0.3349, 0.4912, 0.0134], ["N", 0.4984, 0.8275, 0.0148], ["N", 0.5029, 0.3308, 0.0136], ["N", 0.6744, 0.6647, 0.014], ["N", 0.8353, 0.9959, 0.0156], ["N", 0.6652, 0.1647, 0.013], ["N", 0.8356, 0.499, 0.0139], ["N", 0.0061, 0.8294, 0.0134], ["N", 0.9971, 0.3275, 0.0134], ["Ga", 0.1671, 0.6666, 0.0558], ["Ga", 0.3327, 0.0, 0.0554], ["Ga", 0.1677, 0.1663, 0.0558], ["Ga", 0.3333, 0.4986, 0.0558], ["Ga", 0.497, 0.8328, 0.0574], ["Ga", 0.5001, 0.332, 0.0558], ["Ga", 0.6679, 0.6635, 0.0573], ["Ga", 0.8363, 0.0023, 0.0578], ["Ga", 0.6663, 0.1671, 0.0556], ["Ga", 0.8334, 0.4996, 0.0559], ["Ga", 0.001, 0.8324, 0.0557], ["Ga", 0.0001, 0.3332, 0.0559], ["N", 0.0, 0.5, 0.0699], ["N", 0.1667, 0.8333, 0.0699], ["N", 0.0, 0.0, 0.0699], ["N", 0.1667, 0.3333, 0.0699], ["N", 0.3333, 0.6667, 0.0699], ["N", 0.3333, 0.1667, 0.0699], ["N", 0.5, 0.5, 0.0699], ["N", 0.6667, 0.8333, 0.0699], ["N", 0.5, 0.0, 0.0699], ["N", 0.6667, 0.3333, 0.0699], ["N", 0.8333, 0.6667, 0.0699], ["N", 0.8333, 0.1667, 0.0699], ["Ga", 0.0, 0.5, 0.1122], ["Ga", 0.1667, 0.8333, 0.1122], ["Ga", 0.0, 0.0, 0.1122], ["Ga", 0.1667, 0.3333, 0.1122], ["Ga", 0.3333, 0.6667, 0.1122], ["Ga", 0.3333, 0.1667, 0.1122], ["Ga", 0.5, 0.5, 0.1122], ["Ga", 0.6667, 0.8333, 0.1122], ["Ga", 0.5, 0.0, 0.1122], ["Ga", 0.6667, 0.3333, 0.1122], ["Ga", 0.8333, 0.6667, 0.1122], ["Ga", 0.8333, 0.1667, 0.1122], ["N", 0.1667, 0.6667, 0.126], ["N", 0.3333, 1.0, 0.126], ["N", 0.1667, 0.1667, 0.126], ["N", 0.3333, 0.5, 0.126], ["N", 0.5, 0.8333, 0.126], ["N", 0.5, 0.3333, 0.126], ["N", 0.6667, 0.6667, 0.126], ["N", 0.8333, 1.0, 0.126], ["N", 0.6667, 0.1667, 0.126], ["N", 0.8333, 0.5, 0.126], ["N", 0.0, 0.8333, 0.126], ["N", 1.0, 0.3333, 0.126], ["Ga", 0.1667, 0.6667, 0.1682], ["Ga", 0.3333, 1.0, 0.1682], ["Ga", 0.1667, 0.1667, 0.1682], ["Ga", 0.3333, 0.5, 0.1682], ["Ga", 0.5, 0.8333, 0.1682], ["Ga", 0.5, 0.3333, 0.1682], ["Ga", 0.6667, 0.6667, 0.1682], ["Ga", 0.8333, 1.0, 0.1682], ["Ga", 0.6667, 0.1667, 0.1682], ["Ga", 0.8333, 0.5, 0.1682], ["Ga", 0.0, 0.8333, 0.1682], ["Ga", 1.0, 0.3333, 0.1682], ["N", 0.0, 0.5, 0.1821], ["N", 0.1667, 0.8333, 0.1821], ["N", 0.0, 0.0, 0.1821], ["N", 0.1667, 0.3333, 0.1821], ["N", 0.3333, 0.6667, 0.1821], ["N", 0.3333, 0.1667, 0.1821], ["N", 0.5, 0.5, 0.1821], ["N", 0.6667, 0.8333, 0.1821], ["N", 0.5, 0.0, 0.1821], ["N", 0.6667, 0.3333, 0.1821], ["N", 0.8333, 0.6667, 0.1821], ["N", 0.8333, 0.1667, 0.1821], ["Ga", 0.0, 0.5, 0.2243], ["Ga", 0.1667, 0.8333, 0.2243], ["Ga", 0.0, 0.0, 0.2243], ["Ga", 0.1667, 0.3333, 0.2243], ["Ga", 0.3333, 0.6667, 0.2243], ["Ga", 0.3333, 0.1667, 0.2243], ["Ga", 0.5, 0.5, 0.2243], ["Ga", 0.6667, 0.8333, 0.2243], ["Ga", 0.5, 0.0, 0.2243], ["Ga", 0.6667, 0.3333, 0.2243], ["Ga", 0.8333, 0.6667, 0.2243], ["Ga", 0.8333, 0.1667, 0.2243], ["N", 0.1667, 0.6667, 0.2382], ["N", 0.3333, 1.0, 0.2382], ["N", 0.1667, 0.1667, 0.2382], ["N", 0.3333, 0.5, 0.2382], ["N", 0.5, 0.8333, 0.2382], ["N", 0.5, 0.3333, 0.2382], ["N", 0.6667, 0.6667, 0.2382], ["N", 0.8333, 1.0, 0.2382], ["N", 0.6667, 0.1667, 0.2382], ["N", 0.8333, 0.5, 0.2382], ["N", 0.0, 0.8333, 0.2382], ["N", 1.0, 0.3333, 0.2382], ["H", 0.3333, 1.0, 0.2602], ["H", 0.1667, 0.1667, 0.2602], ["H", 0.3333, 0.5, 0.2602], ["H", 0.5, 0.8333, 0.2602], ["H", 0.6667, 0.6667, 0.2602], ["H", 0.6667, 0.1667, 0.2602], ["H", 0.8333, 0.5, 0.2602], ["H", 0.0, 0.8333, 0.2602], ["H", 1.0, 0.3333, 0.2602], ["Hf", 0.201, 0.2991, 0.7997], ["O", 0.8982, 0.8163, 0.7663], ["O", 0.7653, 0.3646, 0.7153], ["Nd", 0.2821, 0.8965, 0.8623], ["O", 0.6789, 0.7527, 0.8509], ["Hf", 0.3976, 0.5552, 0.7628], ["O", 0.5433, 0.5208, 0.961], ["O", 0.0434, 0.3162, 0.8865], ["O", 0.0062, 0.5294, 0.8499], ["Nd", 0.1485, 0.9414, 0.6766], ["O", 0.4856, 0.9655, 0.961], ["O", 0.1793, 0.2004, 0.6974], ["Nd", 0.342, 0.4168, 0.9338], ["O", 0.7431, 0.196, 0.9075], ["O", 0.9377, 0.8633, 0.7024], ["O", 0.3747, 0.0312, 0.696], ["O", 0.6298, 0.7466, 0.6943], ["O", 0.2905, 0.6528, 0.7608], ["O", 0.0201, 0.1139, 0.7931], ["O", 0.2265, 0.2807, 0.8443], ["O", 0.8898, 0.1306, 0.8443], ["Nd", 0.3013, 0.1852, 0.7371], ["O", 0.5909, 0.7054, 0.771], ["O", 0.9706, 0.9682, 0.9618], ["Nd", 0.7174, 0.1546, 0.7334], ["O", 0.8083, 0.1157, 0.9619], ["O", 0.0517, 0.6663, 0.6989], ["O", 0.3876, 0.7415, 0.8599], ["O", 0.0697, 0.8127, 0.9016], ["O", 0.5398, 0.9206, 0.7274], ["Hf", 0.8741, 0.1751, 0.8003], ["Nd", 0.7657, 0.9089, 0.9368], ["Nd", 0.4886, 0.8479, 0.6789], ["O", 0.0001, 0.5034, 0.9606], ["Hf", 0.4061, 0.3114, 0.8694], ["O", 0.3433, 0.1797, 0.9583], ["Nd", 0.8315, 0.3032, 0.866], ["O", 0.5247, 0.5043, 0.6446], ["O", 0.6863, 0.6828, 0.9089], ["Hf", 0.3598, 0.7992, 0.9344], ["O", 0.6628, 0.3226, 0.6449], ["Hf", 0.6372, 0.4145, 0.7386], ["O", 0.7493, 0.2554, 0.818], ["Hf", 0.1457, 0.5987, 0.6692], ["O", 0.3822, 0.4959, 0.8032], ["O", 0.9903, 0.0256, 0.6478], ["Hf", 0.4856, 0.1813, 0.667], ["O", 0.8577, 0.6648, 0.9578], ["Hf", 0.8021, 0.8597, 0.67], ["O", 0.4151, 0.1394, 0.8583], ["Nd", 0.0787, 0.935, 0.8009], ["O", 0.9743, 0.4966, 0.6444], ["Nd", 0.9546, 0.3057, 0.9351], ["O", 0.1707, 0.9304, 0.7413], ["O", 0.85, 0.5339, 0.9072], ["O", 0.8967, 0.3102, 0.7659], ["O", 0.3977, 0.5052, 0.8828], ["Hf", 0.0442, 0.1346, 0.869], ["Nd", 0.3954, 0.4709, 0.6812], ["Nd", 0.1509, 0.0153, 0.9305], ["Nd", 0.8805, 0.7513, 0.8718], ["O", 0.174, 0.7908, 0.6466], ["O", 0.9315, 0.9968, 0.9013], ["Hf", 0.9756, 0.7484, 0.7352], ["Nd", 0.9198, 0.5079, 0.8025], ["O", 0.3547, 0.6486, 0.9604], ["O", 0.5273, 0.366, 0.9072], ["O", 0.678, 0.3567, 0.9587], ["O", 0.1789, 0.8147, 0.958], ["O", 0.5251, 0.1946, 0.7528], ["Nd", 0.3465, 0.8782, 0.7575], ["O", 0.6877, 0.4493, 0.7811], ["O", 0.1864, 0.6425, 0.913], ["O", 0.3203, 0.1474, 0.6452], ["O", 0.0356, 0.6442, 0.762], ["O", 0.3244, 0.6545, 0.645], ["O", 0.3591, 0.954, 0.9082], ["O", 0.5204, 0.3345, 0.6959], ["Nd", 0.0803, 0.4772, 0.7374], ["O", 0.2953, 0.1859, 0.788], ["Nd", 0.1988, 0.5064, 0.8549], ["O", 0.8957, 0.6979, 0.8227], ["Hf", 0.0277, 0.6553, 0.931], ["O", 0.067, 0.9732, 0.8512], ["O", 0.1678, 0.3365, 0.6458], ["Nd", 0.6567, 0.6181, 0.8098], ["O", 0.2912, 0.6157, 0.6995], ["O", 0.7747, 0.6049, 0.7235], ["O", 0.839, 0.7201, 0.6467], ["O", 0.2117, 0.3626, 0.7569], ["Hf", 0.0319, 0.2071, 0.6762], ["Nd", 0.7966, 0.5136, 0.6747], ["O", 0.8385, 0.0528, 0.6925], ["Nd", 0.742, 0.8613, 0.7404], ["O", 0.5143, 0.0287, 0.6464], ["Hf", 0.5328, 0.7094, 0.8796], ["O", 0.668, 0.8735, 0.6428], ["O", 0.0686, 0.374, 0.8109], ["O", 0.4695, 0.4493, 0.7379], ["O", 0.5354, 0.8231, 0.9139], ["O", 0.7403, 0.0305, 0.7733], ["O", 0.3083, 0.9388, 0.8059], ["Hf", 0.6909, 0.5214, 0.9328], ["O", 0.1453, 0.3097, 0.96], ["Nd", 0.5118, 0.2119, 0.8073], ["Nd", 0.5412, 0.16, 0.9289], ["O", 0.5501, 0.4059, 0.8381], ["O", 0.0365, 0.3809, 0.6906], ["O", 0.2297, 0.2066, 0.8981]]}, "structure_after_r2scan": {"lattice_angstrom": [[9.567, 5.524, 0.0], [-9.567, 5.524, 0.0], [0.0, 0.0, 46.309]], "sites_fractional": [["Ga", 0.9958, 0.5003, 0.6052], ["Ga", 0.1673, 0.8267, 0.6079], ["Ga", 0.0025, 0.0057, 0.6075], ["Ga", 0.1708, 0.3383, 0.6078], ["Ga", 0.3345, 0.6692, 0.6049], ["Ga", 0.3354, 0.1673, 0.6078], ["Ga", 0.5016, 0.5032, 0.6067], ["Ga", 0.6639, 0.8357, 0.6055], ["Ga", 0.5013, 0.0025, 0.6096], ["Ga", 0.6641, 0.3366, 0.6066], ["Ga", 0.8316, 0.6742, 0.6073], ["Ga", 0.8319, 0.1674, 0.5983], ["N", 0.1641, 0.6635, 0.5913], ["N", 0.3332, 0.9982, 0.5939], ["N", 0.1692, 0.1702, 0.5937], ["N", 0.3336, 0.5016, 0.5921], ["N", 0.5, 0.8391, 0.5922], ["N", 0.4979, 0.3332, 0.5923], ["N", 0.6673, 0.6715, 0.5918], ["N", 0.8359, 0.0017, 0.5916], ["N", 0.6651, 0.1687, 0.5923], ["N", 0.8305, 0.5049, 0.5928], ["N", 0.0034, 0.8383, 0.5939], ["N", 0.0013, 0.3347, 0.5923], ["Ga", 0.1668, 0.6669, 0.5497], ["Ga", 0.3333, 0.9996, 0.5512], ["Ga", 0.1676, 0.1673, 0.5509], ["Ga", 0.3338, 0.5001, 0.5502], ["Ga", 0.4997, 0.8345, 0.5502], ["Ga", 0.499, 0.3332, 0.5504], ["Ga", 0.6667, 0.6667, 0.5501], ["Ga", 0.8339, 0.9982, 0.5491], ["Ga", 0.6637, 0.1665, 0.5495], ["Ga", 0.8325, 0.5012, 0.5504], ["Ga", 0.0009, 0.8339, 0.551], ["Ga", 0.0027, 0.3355, 0.5493], ["N", 0.0, 0.5, 0.536], ["N", 0.1667, 0.8333, 0.536], ["N", 0.0, 0.0, 0.536], ["N", 0.1667, 0.3333, 0.536], ["N", 0.3333, 0.6667, 0.536], ["N", 0.3333, 0.1667, 0.536], ["N", 0.5, 0.5, 0.536], ["N", 0.6667, 0.8333, 0.536], ["N", 0.5, 0.0, 0.536], ["N", 0.6667, 0.3333, 0.536], ["N", 0.8333, 0.6667, 0.536], ["N", 0.8333, 0.1667, 0.536], ["Ga", 0.0, 0.5, 0.4937], ["Ga", 0.1667, 0.8333, 0.4937], ["Ga", 0.0, 0.0, 0.4937], ["Ga", 0.1667, 0.3333, 0.4937], ["Ga", 0.3333, 0.6667, 0.4937], ["Ga", 0.3333, 0.1667, 0.4937], ["Ga", 0.5, 0.5, 0.4937], ["Ga", 0.6667, 0.8333, 0.4937], ["Ga", 0.5, 0.0, 0.4937], ["Ga", 0.6667, 0.3333, 0.4937], ["Ga", 0.8333, 0.6667, 0.4937], ["Ga", 0.8333, 0.1667, 0.4937], ["N", 0.1667, 0.6667, 0.4799], ["N", 0.3333, 1.0, 0.4799], ["N", 0.1667, 0.1667, 0.4799], ["N", 0.3333, 0.5, 0.4799], ["N", 0.5, 0.8333, 0.4799], ["N", 0.5, 0.3333, 0.4799], ["N", 0.6667, 0.6667, 0.4799], ["N", 0.8333, 1.0, 0.4799], ["N", 0.6667, 0.1667, 0.4799], ["N", 0.8333, 0.5, 0.4799], ["N", 0.0, 0.8333, 0.4799], ["N", 1.0, 0.3333, 0.4799], ["Ga", 0.1667, 0.6667, 0.4376], ["Ga", 0.3333, 1.0, 0.4376], ["Ga", 0.1667, 0.1667, 0.4376], ["Ga", 0.3333, 0.5, 0.4376], ["Ga", 0.5, 0.8333, 0.4376], ["Ga", 0.5, 0.3333, 0.4376], ["Ga", 0.6667, 0.6667, 0.4376], ["Ga", 0.8333, 1.0, 0.4376], ["Ga", 0.6667, 0.1667, 0.4376], ["Ga", 0.8333, 0.5, 0.4376], ["Ga", 0.0, 0.8333, 0.4376], ["Ga", 1.0, 0.3333, 0.4376], ["N", 0.0, 0.5, 0.4238], ["N", 0.1667, 0.8333, 0.4238], ["N", 0.0, 0.0, 0.4238], ["N", 0.1667, 0.3333, 0.4238], ["N", 0.3333, 0.6667, 0.4238], ["N", 0.3333, 0.1667, 0.4238], ["N", 0.5, 0.5, 0.4238], ["N", 0.6667, 0.8333, 0.4238], ["N", 0.5, 0.0, 0.4238], ["N", 0.6667, 0.3333, 0.4238], ["N", 0.8333, 0.6667, 0.4238], ["N", 0.8333, 0.1667, 0.4238], ["Ga", 0.0, 0.5, 0.3815], ["Ga", 0.1667, 0.8333, 0.3815], ["Ga", 0.0, 0.0, 0.3815], ["Ga", 0.1667, 0.3333, 0.3815], ["Ga", 0.3333, 0.6667, 0.3815], ["Ga", 0.3333, 0.1667, 0.3815], ["Ga", 0.5, 0.5, 0.3815], ["Ga", 0.6667, 0.8333, 0.3815], ["Ga", 0.5, 0.0, 0.3815], ["Ga", 0.6667, 0.3333, 0.3815], ["Ga", 0.8333, 0.6667, 0.3815], ["Ga", 0.8333, 0.1667, 0.3815], ["N", 0.1667, 0.6667, 0.3677], ["N", 0.3333, 1.0, 0.3677], ["N", 0.1667, 0.1667, 0.3677], ["N", 0.3333, 0.5, 0.3677], ["N", 0.5, 0.8333, 0.3677], ["N", 0.5, 0.3333, 0.3677], ["N", 0.6667, 0.6667, 0.3677], ["N", 0.8333, 1.0, 0.3677], ["N", 0.6667, 0.1667, 0.3677], ["N", 0.8333, 0.5, 0.3677], ["N", 0.0, 0.8333, 0.3677], ["N", 1.0, 0.3333, 0.3677], ["H", 0.3333, 1.0, 0.3457], ["H", 0.1667, 0.1667, 0.3457], ["H", 0.3333, 0.5, 0.3457], ["H", 0.5, 0.8333, 0.3457], ["H", 0.6667, 0.6667, 0.3457], ["H", 0.6667, 0.1667, 0.3457], ["H", 0.8333, 0.5, 0.3457], ["H", 0.0, 0.8333, 0.3457], ["H", 1.0, 0.3333, 0.3457], ["Ga", 0.9996, 0.5002, 0.9998], ["Ga", 0.1696, 0.8311, 0.9982], ["Ga", 0.9976, 0.9955, 0.9988], ["Ga", 0.1612, 0.3281, 0.999], ["Ga", 0.3335, 0.6608, 0.9995], ["Ga", 0.3342, 0.1685, 0.9973], ["Ga", 0.5032, 0.4996, 0.9994], ["Ga", 0.6652, 0.8312, 0.0089], ["Ga", 0.4989, 0.9985, 0.9992], ["Ga", 0.6686, 0.3372, 0.9979], ["Ga", 0.8411, 0.6678, 0.9981], ["Ga", 0.8289, 0.1604, 0.0], ["N", 0.1689, 0.6654, 0.0134], ["N", 0.3327, 0.0004, 0.0126], ["N", 0.1645, 0.163, 0.0128], ["N", 0.3331, 0.4943, 0.0132], ["N", 0.4982, 0.8318, 0.0147], ["N", 0.5005, 0.3324, 0.0132], ["N", 0.6715, 0.666, 0.0134], ["N", 0.8339, 0.9977, 0.0151], ["N", 0.6648, 0.167, 0.0128], ["N", 0.8336, 0.5004, 0.0137], ["N", 0.0038, 0.8322, 0.0131], ["N", 0.9963, 0.3305, 0.0134], ["Ga", 0.1666, 0.6669, 0.0555], ["Ga", 0.3325, 0.0004, 0.055], ["Ga", 0.1671, 0.1664, 0.055], ["Ga", 0.333, 0.4987, 0.0554], ["Ga", 0.4974, 0.8335, 0.0569], ["Ga", 0.4998, 0.3321, 0.0552], ["Ga", 0.6677, 0.6639, 0.0566], ["Ga", 0.836, 0.0021, 0.0571], ["Ga", 0.6662, 0.1674, 0.0552], ["Ga", 0.8331, 0.4996, 0.0555], ["Ga", 0.0009, 0.833, 0.0552], ["Ga", 0.0, 0.3335, 0.0556], ["N", 0.0, 0.5, 0.0699], ["N", 0.1667, 0.8333, 0.0699], ["N", 0.0, 0.0, 0.0699], ["N", 0.1667, 0.3333, 0.0699], ["N", 0.3333, 0.6667, 0.0699], ["N", 0.3333, 0.1667, 0.0699], ["N", 0.5, 0.5, 0.0699], ["N", 0.6667, 0.8333, 0.0699], ["N", 0.5, 0.0, 0.0699], ["N", 0.6667, 0.3333, 0.0699], ["N", 0.8333, 0.6667, 0.0699], ["N", 0.8333, 0.1667, 0.0699], ["Ga", 0.0, 0.5, 0.1122], ["Ga", 0.1667, 0.8333, 0.1122], ["Ga", 0.0, 0.0, 0.1122], ["Ga", 0.1667, 0.3333, 0.1122], ["Ga", 0.3333, 0.6667, 0.1122], ["Ga", 0.3333, 0.1667, 0.1122], ["Ga", 0.5, 0.5, 0.1122], ["Ga", 0.6667, 0.8333, 0.1122], ["Ga", 0.5, 0.0, 0.1122], ["Ga", 0.6667, 0.3333, 0.1122], ["Ga", 0.8333, 0.6667, 0.1122], ["Ga", 0.8333, 0.1667, 0.1122], ["N", 0.1667, 0.6667, 0.126], ["N", 0.3333, 1.0, 0.126], ["N", 0.1667, 0.1667, 0.126], ["N", 0.3333, 0.5, 0.126], ["N", 0.5, 0.8333, 0.126], ["N", 0.5, 0.3333, 0.126], ["N", 0.6667, 0.6667, 0.126], ["N", 0.8333, 1.0, 0.126], ["N", 0.6667, 0.1667, 0.126], ["N", 0.8333, 0.5, 0.126], ["N", 0.0, 0.8333, 0.126], ["N", 1.0, 0.3333, 0.126], ["Ga", 0.1667, 0.6667, 0.1682], ["Ga", 0.3333, 1.0, 0.1682], ["Ga", 0.1667, 0.1667, 0.1682], ["Ga", 0.3333, 0.5, 0.1682], ["Ga", 0.5, 0.8333, 0.1682], ["Ga", 0.5, 0.3333, 0.1682], ["Ga", 0.6667, 0.6667, 0.1682], ["Ga", 0.8333, 1.0, 0.1682], ["Ga", 0.6667, 0.1667, 0.1682], ["Ga", 0.8333, 0.5, 0.1682], ["Ga", 0.0, 0.8333, 0.1682], ["Ga", 1.0, 0.3333, 0.1682], ["N", 0.0, 0.5, 0.1821], ["N", 0.1667, 0.8333, 0.1821], ["N", 0.0, 0.0, 0.1821], ["N", 0.1667, 0.3333, 0.1821], ["N", 0.3333, 0.6667, 0.1821], ["N", 0.3333, 0.1667, 0.1821], ["N", 0.5, 0.5, 0.1821], ["N", 0.6667, 0.8333, 0.1821], ["N", 0.5, 0.0, 0.1821], ["N", 0.6667, 0.3333, 0.1821], ["N", 0.8333, 0.6667, 0.1821], ["N", 0.8333, 0.1667, 0.1821], ["Ga", 0.0, 0.5, 0.2243], ["Ga", 0.1667, 0.8333, 0.2243], ["Ga", 0.0, 0.0, 0.2243], ["Ga", 0.1667, 0.3333, 0.2243], ["Ga", 0.3333, 0.6667, 0.2243], ["Ga", 0.3333, 0.1667, 0.2243], ["Ga", 0.5, 0.5, 0.2243], ["Ga", 0.6667, 0.8333, 0.2243], ["Ga", 0.5, 0.0, 0.2243], ["Ga", 0.6667, 0.3333, 0.2243], ["Ga", 0.8333, 0.6667, 0.2243], ["Ga", 0.8333, 0.1667, 0.2243], ["N", 0.1667, 0.6667, 0.2382], ["N", 0.3333, 1.0, 0.2382], ["N", 0.1667, 0.1667, 0.2382], ["N", 0.3333, 0.5, 0.2382], ["N", 0.5, 0.8333, 0.2382], ["N", 0.5, 0.3333, 0.2382], ["N", 0.6667, 0.6667, 0.2382], ["N", 0.8333, 1.0, 0.2382], ["N", 0.6667, 0.1667, 0.2382], ["N", 0.8333, 0.5, 0.2382], ["N", 0.0, 0.8333, 0.2382], ["N", 1.0, 0.3333, 0.2382], ["H", 0.3333, 1.0, 0.2602], ["H", 0.1667, 0.1667, 0.2602], ["H", 0.3333, 0.5, 0.2602], ["H", 0.5, 0.8333, 0.2602], ["H", 0.6667, 0.6667, 0.2602], ["H", 0.6667, 0.1667, 0.2602], ["H", 0.8333, 0.5, 0.2602], ["H", 0.0, 0.8333, 0.2602], ["H", 1.0, 0.3333, 0.2602], ["Hf", 0.2096, 0.3105, 0.7994], ["O", 0.8995, 0.8076, 0.7657], ["O", 0.6875, 0.3011, 0.7037], ["Nd", 0.2796, 0.9079, 0.8614], ["O", 0.6694, 0.7422, 0.8509], ["Hf", 0.4113, 0.5722, 0.7636], ["O", 0.5314, 0.5149, 0.9599], ["O", 0.0442, 0.3087, 0.8875], ["O", 0.9892, 0.5063, 0.8507], ["Nd", 0.1599, 0.9541, 0.6768], ["O", 0.4857, 0.9783, 0.9599], ["O", 0.1698, 0.193, 0.6981], ["Nd", 0.3351, 0.3912, 0.9324], ["O", 0.7426, 0.187, 0.9075], ["O", 0.9456, 0.8487, 0.7021], ["O", 0.3648, 0.0232, 0.6995], ["O", 0.6432, 0.7456, 0.6971], ["O", 0.3188, 0.6827, 0.7558], ["O", 0.0293, 0.121, 0.7917], ["O", 0.2306, 0.2918, 0.8445], ["O", 0.9005, 0.1321, 0.8422], ["Nd", 0.2967, 0.1874, 0.7385], ["O", 0.6032, 0.7184, 0.7726], ["O", 0.9659, 0.9681, 0.96], ["Nd", 0.7594, 0.1668, 0.7272], ["O", 0.8156, 0.1239, 0.9614], ["O", 0.0647, 0.656, 0.7006], ["O", 0.3749, 0.736, 0.8606], ["O", 0.0712, 0.8137, 0.9001], ["O", 0.5628, 0.9457, 0.7241], ["Hf", 0.8827, 0.1849, 0.7976], ["Nd", 0.7714, 0.9311, 0.9317], ["Nd", 0.5041, 0.8379, 0.6797], ["O", 0.996, 0.5044, 0.9602], ["Hf", 0.4113, 0.3158, 0.8683], ["O", 0.335, 0.1815, 0.9573], ["Nd", 0.8334, 0.2804, 0.8641], ["O", 0.5087, 0.5118, 0.645], ["O", 0.6895, 0.6924, 0.9093], ["Hf", 0.3614, 0.8067, 0.9332], ["O", 0.6572, 0.3304, 0.646], ["Hf", 0.6246, 0.3965, 0.7385], ["O", 0.7484, 0.2489, 0.8168], ["Hf", 0.1575, 0.6055, 0.6685], ["O", 0.3866, 0.5095, 0.8038], ["O", 0.9924, 0.0196, 0.6484], ["Hf", 0.5035, 0.1826, 0.6736], ["O", 0.8537, 0.662, 0.9582], ["Hf", 0.8063, 0.8431, 0.671], ["O", 0.4215, 0.1448, 0.8573], ["Nd", 0.0886, 0.943, 0.7986], ["O", 0.9844, 0.4884, 0.6449], ["Nd", 0.9552, 0.3138, 0.9344], ["O", 0.1718, 0.9331, 0.7448], ["O", 0.8473, 0.5419, 0.9068], ["O", 0.9012, 0.3243, 0.7636], ["O", 0.3919, 0.5021, 0.8847], ["Hf", 0.0541, 0.134, 0.8673], ["Nd", 0.3731, 0.4398, 0.6815], ["Nd", 0.1478, 0.008, 0.9294], ["Nd", 0.8792, 0.7558, 0.8714], ["O", 0.1597, 0.7892, 0.6473], ["O", 0.9362, 0.9902, 0.898], ["Hf", 0.9838, 0.7411, 0.7365], ["Nd", 0.911, 0.501, 0.803], ["O", 0.359, 0.6677, 0.961], ["O", 0.5279, 0.365, 0.9066], ["O", 0.6724, 0.3554, 0.9582], ["O", 0.1722, 0.8206, 0.9575], ["O", 0.5122, 0.1867, 0.7542], ["Nd", 0.372, 0.9142, 0.7547], ["O", 0.686, 0.4425, 0.781], ["O", 0.1852, 0.644, 0.9135], ["O", 0.3388, 0.154, 0.6481], ["O", 0.04, 0.6392, 0.7641], ["O", 0.3333, 0.681, 0.6443], ["O", 0.355, 0.9637, 0.9082], ["O", 0.4679, 0.3108, 0.7006], ["Nd", 0.1031, 0.495, 0.7386], ["O", 0.2982, 0.1929, 0.789], ["Nd", 0.1907, 0.5016, 0.8561], ["O", 0.8921, 0.693, 0.8234], ["Hf", 0.0258, 0.6581, 0.9302], ["O", 0.0806, 0.9736, 0.8492], ["O", 0.1609, 0.3431, 0.6476], ["Nd", 0.6607, 0.6165, 0.8095], ["O", 0.2903, 0.5928, 0.6974], ["O", 0.7934, 0.5701, 0.7229], ["O", 0.8304, 0.6969, 0.6476], ["O", 0.2225, 0.3772, 0.7568], ["Hf", 0.0236, 0.1987, 0.6772], ["Nd", 0.8203, 0.5079, 0.6755], ["O", 0.8413, 0.0407, 0.6948], ["Nd", 0.7544, 0.8662, 0.7413], ["O", 0.52, 0.0246, 0.6494], ["Hf", 0.5239, 0.706, 0.8794], ["O", 0.6768, 0.8686, 0.6442], ["O", 0.0718, 0.3809, 0.8094], ["O", 0.4823, 0.4574, 0.7418], ["O", 0.5364, 0.8305, 0.9127], ["O", 0.762, 0.0432, 0.7689], ["O", 0.3187, 0.9528, 0.8048], ["Hf", 0.6889, 0.5286, 0.9321], ["O", 0.1427, 0.3193, 0.9594], ["Nd", 0.5122, 0.2135, 0.807], ["Nd", 0.5445, 0.1661, 0.9272], ["O", 0.5482, 0.4083, 0.8367], ["O", 0.0032, 0.3494, 0.6962], ["O", 0.2316, 0.1977, 0.8972]]}, "definitions": "The barrier for holes is the channel's valence edge less the insulator's, and that for electrons is the insulator's conduction edge less the channel's. By our own rule, the glass's valence edge passes over one filled level for every 20 anions, which in oxides usually puts it 0.2 to 0.7 eV under the highest, and with nitrogen can put it further. Its conduction edge passes over up to as many empty levels that are spread over fewer than ten atoms.", "run_times": ["r²SCAN and HSE06 on the channel's crystal in our DFT code (4 atoms): 11 s on 16 vCPUs (Intel Xeon).", "melt, quench and vibrations of the glass with PET-MAD, 6 runs (100 atoms): 715 to 1,890 s each on 4 vCPUs (AMD EPYC, Intel Xeon).", "r²SCAN relaxation of the glass in our DFT code, 6 runs (100 atoms): 227 to 576 s each on 16 vCPUs (AMD EPYC, Intel Xeon).", "levels of the glass in our DFT code, once with HSE06 and twice with dielectric-dependent PBE0, 6 runs (100 atoms): 357 to 734 s each on 16 vCPUs (AMD EPYC, Intel Xeon).", "melt and quench of the insulator on the channel with PET-MAD, 10 runs (277 atoms): 622 to 1,623 s each on 16 vCPUs (AMD EPYC, Intel Xeon).", "r²SCAN relaxation of the stack in our DFT code, 10 runs (367 atoms): 626 to 1,255 s each on 16 vCPUs (AMD EPYC, Intel Xeon)."]}